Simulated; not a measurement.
{"formula": "Co(OH)2", "space_group": "C2/m", "property": "band gap and magnetic moments under pressure", "method": {"name": "r²SCAN+U+rVV10 (U = 2.3 eV on Co), from cells of slightly less and more volume with the shape and atoms relaxed, at 0 K", "program": "dft", "known_error": "In our tests of r²SCAN on nine mostly stiff crystals without moments, the gap's dE/d ln V was on average 1.0 eV from the measured one and its dE/dP 7 meV per GPa, though a soft crystal's error per GPa can be many times that, and those tests say nothing of a magnet's slopes."}, "notes": ["Its molecules, chains or layers are only weakly bound to one another, so the modulus, and any slope per GPa, is rough.", "The remaining notes are on the crystal's structure and ground state.", "In our tests on oxides, the gap in r²SCAN with a U missed measured ones by 0.5 eV on average, and was about as often too wide as too narrow.", "r²SCAN+U+rVV10 can choose the wrong magnetic order, or give one to a crystal that really has none.", "With a U, an order of the d orbitals can distort a crystal far more than it really does."], "caution": "Some of these results are doubtful; see the notes after them.", "structure": {"cell": {"a": 5.503, "b": 3.165, "c": 4.53, "beta": 91.09}, "sites": [["Co", "2a", 0, 0, 0], ["O", "4i", 0.3349, 0, 0.7691], ["H", "4i", 0.3355, 0, 0.5563]], "relaxed_in": "r²SCAN+U+rVV10 (U = 2.3 eV on Co)", "starting_structure": "a calculated one from the Materials Project"}, "values": {"gap_slope_with_pressure_meV_per_GPa": null, "gap_slope_with_log_volume_eV": null, "least_direct_gap_slope_with_log_volume_eV": null, "log_moment_slope_with_log_volume": 0.01, "hydrostatic_bulk_modulus_GPa": 61.8}, "measured": ["Measured on Co(OH)2 (P-3m1): bulk modulus 73.3 GPa."], "ground_state": {"method": "r²SCAN+U+rVV10", "program": "dft", "energy_above_hull_meV_per_atom": 0, "band_gap_eV": 3.2, "magnetic_order": "antiferromagnetic"}, "notes_on_the_results": {"notes": ["With 2% less and more volume (steps of 0.02 in ln V), and the shape and atoms relaxed, in the same magnetic order, the pressure changes by +1.32 and −1.15 GPa, which is a bulk modulus of 61.8 GPa. Each 1% of volume changes a by 0.19%, b by 0.19% and c by 0.63%, and the angles too.", "The r²SCAN+U+rVV10 gap changes by +63 meV when squeezed and by −77 meV when stretched. Those make no single slope. The squeezed side alone gives a dE/d ln V of −3.14 eV and the stretched side −3.84, and neither counts as a result.", "The least direct gap changes by +63 meV when squeezed and by −77 meV when stretched. Those make no single slope. The squeezed side alone gives a dE/d ln V of −3.14 eV and the stretched side −3.84, and neither counts as a result.", "The integral of the spin density's size, which is 0.60 μB per atom, changes by −0.01% when squeezed and by +0.01% when stretched, so d ln m/d ln V is 0.01.", "The remaining notes are on the crystal's structure and ground state.", "The crystal's relaxation began in space group P-3m1 with 5 atoms in the primitive cell, and didn't keep that symmetry."]}, "run_times": {"this_property": ["r²SCAN+U+rVV10 relaxation in a fixed cell, 7 runs (10 atoms, 480 k-points, spin-polarised): from 9 s (1 step) to 21 s (4 steps) on 16 vCPUs (AMD EPYC), summing to 1.8 min.", "r²SCAN+U+rVV10 single point with band energies, 3 runs (10 atoms, 480 k-points, bands at 104 k-points, spin-polarised): 9 to 12 s each on 16 vCPUs (AMD EPYC), summing to 32 s.", "Together these used 38 vCPU-minutes."]}}